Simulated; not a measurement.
{"formula": "BeZnGe2As4", "space_group": "I-4", "property": "vacancy", "of": {"defect": "Be vacancy", "charge": 0}, "method": {"name": "r²SCAN supercell, relaxed in a fixed cell", "program": "dft", "known_error": "In 25 pure metals the vacancy's energy was 0.3 eV from the measured one on average and up to 1.1 eV off, and five vacancies other than O's in compounds with a gap were 0.2 to 1.1 eV too low; no alloy or metallic compound was checked, and of magnetic compounds only two oxides, whose O vacancies were 0.3 and 0.9 eV too high."}, "notes": ["It is in a supercell of 64 atoms that repeats every 11.1 Å.", "In the compound the chemical potential of Be is at most its element's, and wherever it is lower, the vacancy costs less by as much.", "This functional tends to spread holes that may really be localised, with a distortion and a deep level, and no starting structure was made to localise a single one.", "Only the neutral defect was calculated, though in a crystal with a gap a charged one may cost less."], "caution": "Some of these results are doubtful; see the notes after them.", "structure": {"cell": {"a": 5.53, "c": 11.049}, "sites": [["Be", "2a", 0, 0, 0], ["Zn", "2c", 0, 0.5, 0.25], ["Ge", "2b", 0, 0, 0.5], ["Ge", "2d", 0, 0.5, 0.75], ["As", "8g", 0.2363, 0.2369, 0.12]], "relaxed_in": "r²SCAN", "starting_structure": "a calculated one from the Open Quantum Materials Database"}, "values": {"formation_energy_with_its_atom_put_in_its_element_eV": 2.18, "the_same_with_no_atom_moved_eV": 2.44, "element_as": "hcp Be (space group P6_3/mmc)", "change_of_net_moment_muB": 0.0}, "ground_state": {"method": "r²SCAN", "program": "dft", "energy_above_hull_meV_per_atom": 9, "magnetic_order": "none"}, "notes_on_the_results": {"notes": ["Relaxing moves the nearest atoms: 4 As by 0.14 Å inwards.", "The crystal's gap in r²SCAN is 0.91 eV, and the vacancy leaves 2.0 holes in the valence band or near it. Electrons or holes crowd the band of so small a cell, and an estimate of that, 0.16 eV, has been taken off the energy. Even so, the vacancy's energy can lie 0.5 eV from a lone one's.", "A learned potential (PET-OMat) gave DFT its first guess, and found no other low minimum by pushing the atoms around this vacancy. Two further starting structures for DFT had a new bond between two of the vacancy's anions. Those gave no clearly lower form.", "The remaining notes are on the crystal's structure and ground state.", "At its size, the gap in r²SCAN is typically 20 to 40% too narrow, by our tests, and can be under half the real one."]}, "run_times": {"this_property": ["The learned potential PET-OMat, relaxations of a supercell with a vacancy (63 atoms, 1 defect position): 30 s on 16 vCPUs (AMD EPYC).", "r²SCAN relaxation in a fixed cell, 4 runs (9 k-points): from 27 s (64 atoms, 4 steps) to 1.7 min (63 atoms, 7 steps) on 16 vCPUs (Intel Xeon), summing to 4.2 min.", "r²SCAN single point, 8 runs (63 atoms): from 9 s (9 k-points) to 1.8 min (9 k-points, spin-polarised) on 16 vCPUs, summing to 6.5 min.", "r²SCAN single point, 2 runs (8 atoms): 9 s (72 k-points) and 11 s (128 k-points) on 4 vCPUs (Intel Xeon).", "Together these used 3.0 vCPU-hours.", "Its runs, timed or not, include those on the perfect crystal, but not any shared ones behind its element's energy."]}}